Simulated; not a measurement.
{"formula": "BaSrAg2As2", "space_group": "P-3m1", "property": "band gap", "method": {"name": "HSE06, without phonons or spin–orbit coupling, but for the values that name the coupling", "program": "dft", "known_error": "In our tests on 80 compounds of Cu or Ag, HSE06 missed the measured gap by 0.35 eV on average, and was usually too narrow."}, "notes": ["The change that spin–orbit coupling makes to the gap is from HSE06 made self-consistent with it."], "values": {"band_gap_eV": 0.58, "gap_type": "direct", "valence_top_at": "Γ", "conduction_bottom_at": "Γ", "least_direct_gap_eV": 0.58, "band_gap_with_spin_orbit_eV": 0.51, "least_direct_gap_with_spin_orbit_eV": 0.51}, "structure": {"cell": {"a": 4.565, "c": 8.581}, "sites": [["Ba", "1a", 0, 0, 0], ["Sr", "1b", 0, 0, 0.5], ["Ag", "2d", "1/3", "2/3", 0.2671], ["As", "2d", "1/3", "2/3", 0.7402]], "relaxed_in": "r²SCAN+rVV10", "starting_structure": "a calculated one from the Open Quantum Materials Database"}, "ground_state": {"method": "r²SCAN+rVV10", "program": "dft", "energy_above_hull_meV_per_atom": 0, "band_gap_eV": 0.28, "magnetic_order": "none"}, "run_times": {"this_property": ["HSE06 single point with band energies, 2 runs (6 atoms, 144 k-points): 28 s (bands at 2 k-points) and 33 s (bands at 4 k-points) on 16 vCPUs (AMD EPYC).", "r²SCAN+SOC single point with band energies (6 atoms, 108 k-points, with a search for the band edges over many further k-points): 6 s on 16 vCPUs (AMD EPYC).", "HSE06+SOC single point (6 atoms, 144 k-points): 93 s on 16 vCPUs (AMD EPYC).", "HSE06+SOC single point with band energies (6 atoms, 144 k-points, bands at 4 k-points): 3.0 min on 16 vCPUs (AMD EPYC).", "r²SCAN single point, 2 runs (6 atoms): 4 s (75 k-points) and 11 s (320 k-points) on 4 vCPUs (AMD EPYC).", "r²SCAN single point with band energies, 2 runs (6 atoms, 196 k-points): 9 s (bands at 25 k-points) and 20 s (bands at 117 k-points) on 4 vCPUs (AMD EPYC).", "Together these used 93 vCPU-minutes."]}}